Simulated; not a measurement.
{"formula": "MgSc2Se4", "space_group": "Fd-3m", "property": "doping limits", "method": {"name": "r²SCAN supercells of the charged native defects, at one k-point, corrected for their size, and set against HSE06's band edges", "program": "VASP 6.6.1, with our DFT code for the band edges and the permittivity, and pydefect 0.10.1 for the correction", "known_error": "Where two crystals' limits differed by 0.75 eV or more, the one with the lower value had reached the higher measured carrier density in 26 of 26 p-type pairs, mostly against three oxides, and 36 of 47 n-type ones, and in wide gaps the limits can be too hopeful by 0.7 eV or more."}, "notes": ["The limits are from vacancies of Mg, Sc and Se; interstitial Mg, Sc and Se; the antisites Se on Mg, Se on Sc, Mg on Se, Sc on Se, Sc on Mg and Mg on Sc. Net charges are in brackets, with any spin. With its electrons paired, each is taken at its usual charges, or, if it has none, at growing charges of both signs, up to one that is too great for it, and beyond 4 only as far as its ions' full charges lead. Unpaired electrons are tried where one of those states has a level for them. A listed state needn't be the defect's stable one anywhere in the gap, and at a high charge may include carriers that the host traps beside it. The supercell has 56 atoms, and its images lie 11.2 Å apart. There, at one mean-value k-point, away from Γ, VASP relaxed 63 defect structures with PBEsol, and then, with r²SCAN, each defect's best at each charge that it held. A relaxation stops, often at its first step in the second functional, once it is predicted to gain under 4 meV more in the first or 8 meV in the second, and that gain is counted. One that runs out of steps may have up to 50 meV left. The size correction (after Kumagai and Oba) uses a static permittivity of 14.6.", "A limit is the Fermi level at which the first of these native defects costs nothing, and says nothing of whether a dopant dissolves or is shallow.", "The remaining notes are on the crystal's structure and ground state.", "The gap in r²SCAN is typically 20 to 30% too narrow, by our tests."], "caution": "The crystal's structure or ground state is in some doubt; see the notes after the results.", "values": {"host_band_gap_eV": 2.03, "p_type_limit_above_valence_band_eV": -0.04, "n_type_limit_below_conduction_band_eV": -0.3, "growth_for_these_limits": "the best for each doping"}, "structure": {"origin_choice": 2, "cell": {"a": 11.176}, "sites": [["Mg", "8a", 0.125, 0.125, 0.125], ["Sc", "16d", 0.5, 0.5, 0.5], ["Se", "32e", 0.2575, 0.2575, 0.2575]], "relaxed_in": "r²SCAN", "starting_structure": "a calculated one from the Materials Project"}, "ground_state": {"method": "r²SCAN", "program": "our DFT code", "energy_above_hull_meV_per_atom": 0, "magnetic_order": "none"}, "notes_on_the_results": {"notes": ["Aligned by the mean electrostatic potential, HSE06's valence-band top lies 0.25 eV below r²SCAN's, and its conduction-band bottom 0.24 eV above r²SCAN's, whose gap is 1.54 eV with the supercell's settings. The chemical potentials are bounded by the crystal's competing phases, calculated in our DFT code with r²SCAN at 0 K. Any lower form of its own formula is ignored.", "p-type limit: −0.04 eV, counted from the valence-band top into the gap, and so inside the band. Only with the Fermi level there would Sc on Mg (+) cost nothing. By HSE06's edges that is too near the edge to tell whether p-type doping is hindered. This is in the growth that favours p-type doping most, with chemical potentials, counted from the elements at 0 K, of −2.91 eV for Mg, −4.89 eV for Sc and −0.03 eV for Se, in equilibrium with solid MgSe from the Materials Project and solid MgSe₂ from the Materials Project.", "In that growth, with the Fermi level at the valence-band top, the formation energies, in the order in which the donors would pin it, are 0.04 eV for Sc on Mg (+), 0.36 eV for interstitial Mg (2+), 0.67 eV for interstitial Sc (3+), 0.71 eV for the Se vacancy (2+), 0.74 eV for Se on Mg (2+), 1.48 eV for Mg on Se (4+), 2.29 eV for Sc on Se (5+), 0.54 eV for Se on Sc (+), 3.07 eV for Sc on Se (4+, spin 1/2), 1.63 eV for interstitial Sc (2+, spin 1/2), 2.69 eV for Mg on Se (3+, spin 1/2), 1.08 eV for Se on Mg (+, spin 1/2), 4.43 eV for Sc on Se (3+, spin 1), 3.68 eV for Mg on Se (2+), 2.30 eV for interstitial Mg (+, spin 1/2) and 6.23 eV for Sc on Se (2+, spin 1/2). Sc on Mg (+) has 4 Se at 2.58 Å, where Mg had 4 Se at 2.57 Å.", "n-type limit: −0.30 eV, counted from the conduction-band bottom into the gap, and so inside the band. Only with the Fermi level there would Mg on Sc (−) cost nothing. This is in the growth that favours n-type doping most, with chemical potentials, counted from the elements at 0 K, of −0.79 eV for Mg, −1.72 eV for Sc and −2.15 eV for Se, in equilibrium with solid MgSe from the Materials Project and solid Sc₃Se₄ (structure by analogy). The limit depends on how stable solid Sc₃Se₄ really is, for which only a predicted structure was used.", "In that growth, with the Fermi level at the conduction-band bottom, the formation energies, in the order in which the acceptors would pin it, are 0.30 eV for Mg on Sc (−), 0.81 eV for the Mg vacancy (2−), 2.63 eV for the Sc vacancy (3−), 5.50 eV for Se on Sc (3−), 3.67 eV for interstitial Se (2−), 4.06 eV for the Sc vacancy (2−, spin 1/2), 4.32 eV for Se on Mg (2−), 6.37 eV for Se on Sc (2−, spin 1/2), 5.26 eV for Se on Mg (−, spin 1/2) and 6.59 eV for Se on Sc (−). Mg on Sc (−) has 6 Se at 2.72 Å, where Sc had 6 Se at 2.71 Å.", "Se on Mg (4+), Se on Mg (3+), Se on Sc (3+) and Se on Sc (2+) are left out, since each doesn't hold that charge here, and takes electrons from the valence band or from distant atoms. Sc on Se (+), the Se vacancy (2−), the Se vacancy (−), interstitial Se (−), Se on Mg (4−), Se on Mg (3−), Se on Sc (5−), Se on Sc (4−), Mg on Se (2−), Mg on Se (−) and Sc on Se (−) are left out, since each doesn't hold that charge here, and gives electrons to the conduction band or to distant atoms. Whether a defect holds a charge was tested only in PBEsol or r²SCAN, so a state that is left out might be held with the Fermi level between r²SCAN's band edge and HSE06's. Both limits lie beyond r²SCAN's own band edges, so such a state could pin the Fermi level sooner. A hole or an electron in a wide orbital that is made of a band's own states is taken to move with that band's edge from r²SCAN to HSE06. The formation energies above include that change, which is 0.24 eV for interstitial Mg (+, spin 1/2), 0.24 eV for Sc on Se (3+, spin 1), 0.49 eV for Sc on Se (2+, spin 1/2) and 0.25 eV for the Sc vacancy (2−, spin 1/2).", "The remaining notes are on the crystal's structure and ground state.", "Learned potentials relaxed some other structures of this formula and put them higher, and DFT didn't calculate them, so one may still be lower."]}, "run_times": {"this_property": ["Our DFT code, r²SCAN single point (14 atoms, 3×3×3 k-mesh): 5 s on 4 vCPUs (AMD EPYC 9R45).", "Our DFT code, HSE06 single point (14 atoms, 3×3×3 k-mesh): 29 s on 16 vCPUs (AMD EPYC).", "Our DFT code, r²SCAN single point with band energies (14 atoms, 4×4×4 k-mesh, bands at 4 k-points): 10 s on 4 vCPUs (AMD EPYC).", "Our DFT code, r²SCAN DFPT Γ-point phonons, permittivity and Born charges with their ground state (14 atoms, 4×4×4 k-mesh, further k-points of its own for the field's response): 1.8 min on 4 vCPUs (AMD EPYC 9R45).", "pydefect, finite-size charge corrections, 90 runs: 2 to 4 s each on 4 vCPUs, summing to 3.6 min.", "Its runs, timed or not, include those on the perfect crystal, and any on an element, but not those behind its hull of competing phases."]}}